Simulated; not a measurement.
{"formula": "Sc3IrGa2AlGe2", "space_group": "Amm2", "property": "Mössbauer parameters", "of": {"nucleus": "193Ir"}, "method": {"name": "r²SCAN", "program": "dft", "known_error": "These runs use's own PAW data, which differ from the ground state's."}, "notes": ["Spin–orbit coupling is left out, which can move the gradients at and beside Ir. In our tests it moved some heavy elements' by next to nothing, and Bi's in Bi₂Se₃ by over half."], "structure": {"cell": {"a": 4.062, "b": 11.586, "c": 6.636}, "sites": [["Sc", "2a", 0, 0, 0], ["Sc", "4d", 0, 0.207, 0.3826], ["Ir", "2a", 0, 0, 0.5838], ["Ga", "4e", 0.5, 0.1212, 0.7063], ["Al", "2b", 0.5, 0, 0.355], ["Ge", "4e", 0.5, 0.1648, 0.0896]], "relaxed_in": "r²SCAN", "starting_structure": "a calculated one from the Open Quantum Materials Database"}, "values": {"sites": {"Ir": {"isomer_shift_mm_per_s": 0.7, "quadrupole_splitting_mm_per_s": -0.9, "Vzz_1e21_V_per_m2": -5.84, "asymmetry": 0.13, "Vzz_axis": "along c (towards a neighbouring Sc)"}}}, "ground_state": {"method": "r²SCAN", "program": "dft", "energy_above_hull_meV_per_atom": 0, "magnetic_order": "none"}, "notes_on_the_results": {"notes": ["The parameters are for atoms at rest. Velocities are for the γ ray of 73 keV. The splitting has the sign of eQVzz, for the ground level's tabulated quadrupole moment Q of +751 mb (Stone, IAEA, INDC(NDS)-0833, 2021).", "By Löwdin's projections in the DFT code, Ir's d orbitals hold 8.11 electrons, and dxy + dx²−y² − (dxz + dyz)/2 − dz² is −0.10, with z along the axis of Vzz. These counts move charge from anions to cations, so they compare only between sites with like neighbours, and to about 0.03 electron. A positive imbalance makes Vzz more positive, but uneven p orbitals, which aren't counted, often outweigh it.", "The isomer shift is against Ir metal, from the density at the nucleus by a straight line that is fitted to the measured shifts of 7 sites. So few sites make the known error itself unsure, and five of them are complex ions, which we calculated in salts of our own choice."]}, "run_times": {"this_property": ["r²SCAN single point with electric field gradients (9 atoms, 2,640 k-points): 78 s on 4 vCPUs (Intel Xeon).", "r²SCAN single point with electric field gradients on a coarser k-mesh as a check (9 atoms, 1,152 k-points): 59 s on 4 vCPUs (Intel Xeon).", "r²SCAN single point (9 atoms, 540 k-points): 45 s on 4 vCPUs (AMD EPYC).", "Together these used 12 vCPU-minutes."]}}